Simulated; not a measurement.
{"formula": "Na3ScF7", "space_group": "Cm", "property": "orbital make-up of the electronic states", "method": {"name": "r²SCAN, with Löwdin's projections of the states", "program": "our DFT code", "known_error": "In our tests on 61 crystals, our DFT code and VASP agreed within 0.05 eV on a centre and 1 point on a share nine times in ten, but another choice of orbitals often changes a share by 10 to 60% of itself, and typically moves a centre by 0.1 eV, or by 0.3 for an early metal's d and 0.7 for a metal's p."}, "notes": ["Our DFT code projects the states on free atoms' orbitals, made orthogonal by Löwdin's method, and our own script averages over energy, so counts and shares are approximate.", "A shell's centre is the mean energy of the middle 80% of its filled states, over all its element's atoms, and its marks are the means around their 10% and 90% points. Its count includes its share of the bonds, so a formally empty shell has one too.", "What a shell has below the lowest energy that is counted, as in the 2s bands of N, O and F, is left out, so its count can be short.", "Energies are from the Fermi level, and states are counted down to −12 eV. A shell may have gaps between its marks, so its centre is a mean and needn't be a level. Weight in a distant band can pull a mark far out, and the centre too.", "Densities of states are of both spins, and are converged to about 5%, except beside narrow peaks and in dips. Those at the Fermi level are averaged over about 0.1 eV, so beside a steep edge they take in its tail.", "The rest of the states lies in shells that aren't named, such as most elements' outer s, or in no orbital, as between the atoms. Most metals' empty p shells aren't projected on, so their neighbours' counts and shares take in part of that weight.", "The d shell of Sc is wide enough to take in part of the neighbours' states, so its weight in the filled states and at the Fermi level can be too high.", "The remaining notes are on the crystal's structure and ground state.", "r²SCAN can give a metal moments that are too large, or that the real one lacks, and can choose the wrong order."], "caution": "The crystal's structure or ground state is in some doubt; see the notes after the results.", "values": {"filled_shells": {"Sc 3d": {"electrons_per_atom": 1.0, "centre_eV": -2.68, "lower_mark_eV": -3.3, "upper_mark_eV": -1.8}, "F 2p": {"electrons_per_atom": 5.6, "centre_eV": -1.98, "lower_mark_eV": -3.1, "upper_mark_eV": -1.1}}, "states_at_the_fermi_level_per_eV_per_atom": 0.095, "mean_states_per_eV_per_atom_in_ranges_from_the_fermi_level": {"−1.5 to 0 eV": 0.79, "−0.3 to 0 eV": 0.11, "0 to 0.3 eV": 0.13, "0 to 1.5 eV": 0.061}, "shares_at_the_fermi_level_percent": {"F 2p": 99, "the rest": 1}, "states_at_the_fermi_level_per_eV_per_atom_of_its_element": {"Sc 3d": 0.004, "F 2p": 0.15}}, "structure": {"cell": {"a": 7.924, "b": 7.708, "c": 5.948, "beta": 129.32}, "sites": [["Na", "2a", 0, 0, 0], ["Na", "4b", 0.0002, 0.2752, 0.4348], ["Sc", "2a", 0.438, 0, 0.8709], ["F", "2a", 0.1279, 0, 0.4822], ["F", "2a", 0.3159, 0, 0.082], ["F", "2a", 0.629, 0, 0.758], ["F", "4b", 0.1459, 0.3131, 0.1941], ["F", "4b", 0.3866, 0.2588, 0.7196]], "relaxed_in": "r²SCAN", "starting_structure": "a calculated one from the Alexandria database"}, "ground_state": {"method": "r²SCAN", "program": "our DFT code", "energy_above_hull_meV_per_atom": 55, "magnetic_order": "ferromagnetic", "kind_of_order_is_decided_in_this_method": false}, "notes_on_the_results": {"notes": ["Within 1.5 eV of the Fermi level the density of states, per eV and atom and averaged over about 0.1 eV, is highest (2.20) at −1.10 eV. It stays above half of that from −1.88 to −0.93 eV, which reaches beyond those 1.5 eV. Within 1.5 eV of the Fermi level it is lowest (0.000) at the upper end of that range.", "The remaining notes are on the crystal's structure and ground state.", "The magnetic order is undecided, since the lowest states are too close to rank with confidence.", "The crystal's carriers and moments are those of holes in its anions' p bands. A functional without exact exchange spreads such holes too far, and so can a hybrid on the same symmetric structure. A real crystal would probably trap them, on single anions or in bonds between two, and not be a magnetic metal."]}, "run_times": {"this_property": ["Our DFT code, r²SCAN single point with density of states (11 atoms, 8×8×8 k-mesh, 14×14×14 k-mesh for the density of states, spin-polarised): 2.1 min on 16 vCPUs (Intel Xeon)."]}}